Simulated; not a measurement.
{"formula": "FeSn2", "space_group": "I4/mcm", "property": "pair of antisites", "of": {"defect": "Fe and Sn on each other's sites", "charge": 0}, "method": {"name": "r²SCAN supercell, relaxed in a fixed cell", "program": "dft", "known_error": "It wasn't checked against measurement; in seven tests a larger cell changed it by up to 0.34 eV, and may change it by more where the two atoms aren't neighbours or leave their sites."}, "notes": ["Two nearby atoms of unlike elements, from among Fe and Sn, were exchanged in an antiferromagnetic supercell of 48 atoms that repeats every 10.6 Å, and all atoms were relaxed in the fixed cell.", "The values leave out spin–orbit coupling.", "The remaining notes are on the crystal's structure and ground state.", "r²SCAN puts the magnetic metals Cr, Fe and Co too low in energy beside many of their compounds, so one that has been made can seem unstable, most of all where that element is among its competing phases. r²SCAN puts grey tin, the reference for Sn, about 0.1 eV per atom too far below white tin, the metal (against the real difference in Mehl et al., arXiv:2010.07168). So a metal's formation energy can be about 0.1 eV too high for each Sn atom, as our fit to measured intermetallics also finds, with a wide scatter. That changes its energy above the hull only where elemental Sn is a competing phase.", "r²SCAN can give a metal moments that are too large, or that the real one lacks, and can choose the wrong order."], "values": {"energy_to_exchange_two_nearby_atoms_eV": 2.95}, "structure": {"cell": {"a": 6.589, "c": 5.311}, "sites": [["Fe", "4a", 0, 0, 0.25], ["Sn", "8h", 0.1611, 0.6611, 0]], "relaxed_in": "r²SCAN", "starting_structure": "a measured one from the Crystallography Open Database"}, "ground_state": {"method": "r²SCAN", "program": "dft", "energy_above_hull_meV_per_atom": 124, "magnetic_order": "antiferromagnetic"}, "notes_on_the_results": {"notes": ["The pair is Fe–Sn (2.81 Å), whose exchange takes 2.95 eV.", "The mean distance to the atoms that were nearest to each site goes from 2.78 to 2.92 Å with Sn on Fe's site (3 Fe and 7 Sn, which end at 2.65 to 3.11 Å) and from 2.93 to 2.87 Å with Fe on Sn's site (4 Sn and 3 Fe, which end at 2.67 to 3.40 Å).", "The exchanged atoms' moments: Fe +3.2 μB, against +2.5 on its own site. Each is counted in a sphere whose size follows the atom's shortest bond, so part of a change can come from that. It has a net moment of 0.89 μB.", "A learned potential (PET-OMat) gave DFT its first guess, and found no other low minimum by pushing the atoms around this pair, leaving aside any in which it goes back."]}, "run_times": {"this_property": ["The learned potential PET-OMat, relaxations of a supercell with an antisite pair (48 atoms, 1 defect position): 31 s on 16 vCPUs (AMD EPYC).", "r²SCAN relaxation in a fixed cell, 2 runs (48 atoms, 3×3×3 k-mesh, spin-polarised): 2.6 min (4 steps) and 5.6 min (8 steps) on 16 vCPUs.", "r²SCAN single point, 2 runs (spin-polarised): 14 s (12 atoms, 768 k-points) and 1.9 min (48 atoms, 3×3×3 k-mesh) on 16 vCPUs (AMD EPYC).", "r²SCAN single point (12 atoms, 108 k-points, spin-polarised): 11 s on 4 vCPUs (AMD EPYC).", "r²SCAN single point (48 atoms, 192 k-points, spin-polarised): 6.4 min on 32 vCPUs (Intel Xeon).", "Together these used 6.3 vCPU-hours.", "Its runs, timed or not, include those on the perfect crystal."]}}